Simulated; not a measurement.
{"formula": "CdZnTe2", "space_group": "I-42d", "property": "Seebeck coefficient against doping and temperature", "of": {"carriers": "electrons"}, "method": {"name": "Boltzmann equation at a constant relaxation time, on HSE06's bands with spin–orbit coupling, as our own script fitted them to its levels and r²SCAN's", "program": "Our DFT code and BoltzTraP2 26.3.1"}, "notes": ["BoltzTraP2 interpolated the bands from 111 k-points that symmetry leaves distinct, and misses further points near the edges by about 1 meV.", "Each mass is that of one parabolic band with as many electrons and the same conductivity or Seebeck coefficient.", "The values without an axis are for grains of all orientations side by side.", "While one sign of carrier conducts, the coefficient depends on how the relaxation time changes with energy, and not on its length. The second set of values has scattering in proportion to the density of states, which in doped crystals missed measurements by more, nearly always falling short, and sometimes had the wrong sign.", "Doping only moves the Fermi level in the static crystal's bands, which is crude at 10²¹ per cm³. Phonon drag and polarons are left out, and whether the crystal can be so doped or so heated isn't calculated.", "The remaining notes are on the crystal's structure and ground state.", "Only estimates put some other structures of this formula higher, so one may still be lower. They rest partly on a stored DFT result in VASP's r²SCAN+rVV10, shifted by a fit to the scale of our DFT code's r²SCAN+rVV10, and partly on a structure that a learned potential relaxed, and DFT didn't.", "The gap in r²SCAN+rVV10 is typically 20 to 30% too narrow, by our tests.", "With spin–orbit coupling a gap in r²SCAN+rVV10 is usually too narrow, so it needn't be nearer the real one than the gap without."], "caution": "Some of these results are doubtful; see the notes after them.", "values": {"net_doping_per_cm3": [1e+18, 1e+19, 1e+20, 1e+21], "seebeck_coefficient_microvolt_per_K": {"300 K": [-215, -71, null, null], "600 K": [-303, -131, null, null], "900 K": [-360, -178, -73, null]}, "seebeck_coefficient_with_scattering_by_density_of_states_microvolt_per_K": {"300 K": [-166, -39, null, null], "600 K": [-247, -81, null, null], "900 K": [-298, -118, -3, null]}, "seebeck_coefficient_by_axis_microvolt_per_K": {"a": {"300 K": [-215, -71, null, null], "600 K": [-303, -131, null, null], "900 K": [-360, -178, -75, null]}, "c": {"300 K": [-214, -71, null, null], "600 K": [-303, -130, null, null], "900 K": [-360, -177, -68, null]}}, "conductivity_over_relaxation_time_1e18_per_ohm_m_s": {"300 K": [0.24, 2.2, null, null], "600 K": [0.22, 2.1, null, null], "900 K": [0.21, 1.9, 13, null]}, "conductivity_over_relaxation_time_by_axis_1e18_per_ohm_m_s": {"a": {"300 K": [0.24, 2.2, null, null], "600 K": [0.22, 2.1, null, null], "900 K": [0.21, 1.9, 13, null]}, "c": {"300 K": [0.24, 2.1, null, null], "600 K": [0.22, 2.0, null, null], "900 K": [0.2, 1.9, 13, null]}}, "undoped_seebeck_coefficient_microvolt_per_K": {"900 K": -558}, "undoped_seebeck_coefficient_with_scattering_by_density_of_states_microvolt_per_K": {"900 K": -894}, "undoped_seebeck_coefficient_by_axis_microvolt_per_K": {"a": {"900 K": -560}, "c": {"900 K": -553}}, "undoped_conductivity_over_relaxation_time_1e18_per_ohm_m_s": {"900 K": 0.00018}, "undoped_conductivity_over_relaxation_time_by_axis_1e18_per_ohm_m_s": {"a": {"900 K": 0.00018}, "c": {"900 K": 0.00018}}, "undoped_carriers_of_each_sign_per_cm3": {"900 K": 690000000000000.0}, "fermi_level_above_the_conduction_band_bottom_eV": {"300 K": [0.01, 0.14, null, null], "600 K": [-0.05, 0.12, null, null], "900 K": [-0.13, 0.09, 0.49, null]}, "conductivity_mass_in_electron_masses": {"300 K": [0.12, 0.13, null, null], "600 K": [0.13, 0.14, null, null], "900 K": [0.14, 0.15, 0.21, null]}, "seebeck_mass_in_electron_masses": {"300 K": [0.11, 0.11, null, null], "600 K": [0.11, 0.12, null, null], "900 K": [0.12, 0.12, 0.18, null]}, "highest_power_factor_over_relaxation_time_1e10_W_per_m_K2_s": {"300 K": 1.3, "600 K": 3.5, "900 K": 7.2}, "doping_at_that_power_factor_per_cm3": {"300 K": 3e+18, "600 K": 9e+18, "900 K": 1e+20}, "seebeck_coefficient_at_that_power_factor_microvolt_per_K": {"300 K": -134, "600 K": -138, "900 K": -73}, "with_a_coefficient_of_at_least_100_microvolt_per_K": {"highest_power_factor_over_relaxation_time_1e10_W_per_m_K2_s": {"900 K": 6.4}, "doping_at_that_power_factor_per_cm3": {"900 K": 2e+19}, "seebeck_coefficient_at_that_power_factor_microvolt_per_K": {"900 K": -129}}, "gap_of_these_bands_eV": 1.61}, "structure": {"cell": {"a": 6.321, "c": 12.476}, "sites": [["Cd", "4a", 0, 0, 0], ["Zn", "4b", 0, 0, 0.5], ["Te", "8d", 0.2745, 0.25, 0.125]], "relaxed_in": "r²SCAN+rVV10", "starting_structure": "a calculated one from the Materials Project"}, "ground_state": {"method": "r²SCAN+rVV10", "program": "our DFT code", "energy_above_hull_meV_per_atom": 4, "magnetic_order": "none"}, "notes_on_the_results": {"notes": ["The bands are r²SCAN's, corrected by a fit to HSE06's own levels at 35 k-points. Near the edges the fit misses a point that is left out of it by about 1 meV, on average.", "The bands have a gap of 1.61 eV, against a gap of 1.23 eV in r²SCAN with spin–orbit coupling.", "Within 0.3 eV of their bottom, the conduction bands have minima at Γ (one valley).", "The undoped values hang on the gap, and the coefficient above all on the assumption that electrons and holes have the same relaxation time. At 900 K they hold only for a perfect crystal, since a real one's defects can outnumber so few carriers. At 900 K the coefficient can be tens of μV/K off, since the sums count no state over 18 kT from the Fermi level. At 300 and 600 K the gap is too wide for the sums to give them.", "A null Seebeck coefficient at one doping is where the Fermi level would lie over 0.5 eV beyond the gap, which wasn't calculated.", "The highest power factor is sought among the dopings of 10¹⁷ to 10²¹ per cm³ that give the coefficient the carriers' own sign, and leave the Fermi level within 0.5 eV of the gap. At 900 K it is still rising at one of those limits. At 900 K its coefficient is under 100 μV/K in size, so the carriers' own conduction of heat would leave a poor thermoelectric."], "on_the_method": {"known_error": "In our only tests with gaps over 1 eV in r²SCAN, on three oxides and TiCoSb, whose gaps reach 2.2 eV, it fell short of all 14 measured coefficients, typically by a third."}}, "run_times": {"this_property": ["Our DFT code, r²SCAN single point, 2 runs (8 atoms): 7 s (36 k-points) and 10 s (147 k-points) on 4 vCPUs (AMD EPYC).", "Our DFT code, r²SCAN single point with band energies, 2 runs (8 atoms, 36 k-points): 8 s (bands at 3 k-points) and 14 s (bands at 39 k-points) on 4 vCPUs (AMD EPYC).", "Our DFT code, r²SCAN+SOC single point with band energies, 4 runs (8 atoms, 36 k-points): from 16 s (bands at 17 k-points) to 27 s (bands at 42 k-points) on 16 vCPUs (AMD EPYC), summing to 86 s.", "Our DFT code, r²SCAN+SOC single point with band energies (8 atoms, 36 k-points, bands at 5 k-points): 23 s on 4 vCPUs (AMD EPYC).", "Gaussian-process model of a hybrid's correction to the bands, 3 runs: 1 to 2 s each on 4 vCPUs (AMD EPYC), summing to 4 s.", "Our DFT code, HSE06+SOC single point with band energies, 2 runs (8 atoms, 16 k-points, light settings): 3.8 min (bands at 12 k-points) and 4.4 min (bands at 18 k-points) on 16 vCPUs (AMD EPYC).", "BoltzTraP2, band interpolation and Boltzmann transport (8 atoms, 10 bands, 111 irreducible k-points): 10 s on 4 vCPUs (AMD EPYC).", "BoltzTraP2, band interpolation and search for valleys (8 atoms, 10 bands, 111 irreducible k-points): 11 s on 4 vCPUs (AMD EPYC).", "Together these used 2.7 vCPU-hours."]}}